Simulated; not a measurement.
{"formula": "Ba3V2O7", "space_group": "I4/mmm", "property": "a calculation that gave no result", "of": {"calculation": "a search for hops corrected by DFT", "settings": {"ion": "O", "by": "interstitial", "charge": 0, "directions": 1}}, "method": {"name": "a search for hops corrected by DFT, for the crystal as relaxed in r²SCAN+U (U = 1 eV on V)", "program": "UPET 0.3.1, and the DFT code"}, "notes": ["The remaining notes are on the crystal's structure and ground state.", "r²SCAN+U can choose the wrong magnetic order, or give one to a crystal that really has none.", "A U can give moments to a compound with one d electron that really has none, as it does the metal SrVO₃, and VO₂, whose ions really pair."], "caution": "Some of these results are doubtful; see the notes after them.", "structure": {"cell": {"a": 4.03, "c": 20.74}, "sites": [["Ba", "2a", 0, 0, 0], ["Ba", "4e", 0, 0, 0.1796], ["V", "4e", 0, 0, 0.4054], ["O", "2b", 0, 0, 0.5], ["O", "4e", 0, 0, 0.3169], ["O", "8g", 0, 0.5, 0.0938]], "relaxed_in": "r²SCAN+U (U = 1 eV on V)", "starting_structure": "a calculated one from the Open Quantum Materials Database"}, "ground_state": {"method": "r²SCAN+U", "program": "dft", "energy_above_hull_meV_per_atom": 52, "magnetic_order": "antiferromagnetic"}, "notes_on_the_results": {"notes": ["Those differ slightly, which adds to the error of any difference between the runs, and can by itself fail a check.", "No barrier is given for interstitial O in a neutral cell, since DFT didn't settle the saddle in 10 steps from the learned potential's structure. The search ran in the learned potential PET-OMat, in a supercell of 48 atoms that repeats every 8.1 Å, with the crystal's lattice held. The supercell is neutral, but its interstitial may pass charge to the crystal's bands, and a real one may be charged. In PET-OMat the perfect supercell is slightly unstable: relaxed from small random shifts, its atoms end up to 0.10 Å from their sites, and its energy falls by 1.5 meV per atom, or 0.07 eV in all. The hops are those of the distorted supercell, with one of each kind standing for the rest. As the potential relaxes it in this supercell, without DFT, the interstitial can rest in several forms. Form A is at (0.00, 0.50, 0.25), with 4 Ba at 2.41 Å and 4 O at 2.64 to 2.71 Å. Form B, which is 0.32 eV higher, is at (0.21, 0.50, 0.22), with 1 O at 1.48 Å. In r²SCAN+U, form A is the lowest, and form B is 0.97 eV higher. Energies are counted from the interstitial's lowest form, and the potential's values, in the same supercell, are in brackets. Those values, all of the potential's other figures below and the lengths of the hops come from structures that the potential relaxed and DFT didn't. The interstitial's hops calculated in r²SCAN+U are one from form A to form B, of 1.01 Å, with its saddle at 1.33 eV (0.85); one from form B to form B, in which 2 atoms move together, by 1.43 and 1.43 Å, at 1.34 eV (0.70). DFT's steps broke off before they had settled the saddle at 1.34 eV, so that energy is only the last step's, and is no result. The potential's own energies, on structures that it relaxed and DFT didn't, give 0.85 eV in this supercell. Taken as they stand, DFT's give a path in the ab plane at 1.33 eV. That figure comes from a run that broke down, so it is no result. The path also needs 1 other kind of hop, with a lower saddle, which only the potential calculated. The potential's own figures are also in doubt, since the interstitial's forms shift against each other by 0.49 eV between supercells of 48 and 288 atoms. Within one search, any second potential only recalculates the energies, with no atom moved, and its figures aren't given here.", "The remaining notes are on the crystal's structure and ground state.", "The lowest calculated mixture of competing phases rests on the fitted energy of V, with which that metal's compounds are usually off by 0.1 eV for each of its atoms, and seldom by over 0.3. Alloys and other metal-rich compounds of V are left out in r²SCAN+U, and one of them might lower the mixture."]}, "run_times": {"this_calculation": ["The learned potential PET-OMat, relaxations and nudged elastic bands for an interstitial's hops, then single points of the smaller cell in MACE-MPA-0 (49 atoms, at least 4 paths, minima and saddles relaxed again with 289 atoms): 20 min on 16 vCPUs (Intel Xeon).", "The learned potential PET-OMat, finite-difference Hessian to precondition DFT's steps, 4 runs (49 atoms): 25 to 27 s each on 4 vCPUs (AMD EPYC), summing to 1.8 min.", "r²SCAN+U single point, 22 runs (49 atoms, 9 k-points, spin-polarised): 63 s to 13 min each on 16 vCPUs, summing to 82 min.", "r²SCAN+U single point, 12 runs (49 atoms, 9 k-points, spin-polarised): 25 s to 2.6 min each on 16 vCPUs, summing to 13 min.", "Together these used 30 vCPU-hours."]}}